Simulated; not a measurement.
{"formula": "LaYCu2Bi4", "space_group": "P4mm", "property": "plasma frequency and Fermi velocity", "method": {"name": "r²SCAN+rVV10", "program": "The DFT code and BoltzTraP2 26.3.1", "known_error": "In our tests on 28 metals, its plasma frequencies missed the measured ones by 13% in the median and were mostly too high, most of all in the magnets Fe and FeSn, at 1.7 and 2.6 times the measured."}, "notes": ["BoltzTraP2 interpolated the bands from 660 irreducible k-points. The sums over the Fermi surface are at 300 K, without spin–orbit coupling. The plasma frequency is Drude's, unscreened. All electrons are taken to have one mean free path λ, which isn't calculated. Correlations that make electrons heavier are left out."], "structure": {"cell": {"a": 4.52, "c": 9.919}, "sites": [["La", "1a", 0, 0, 0], ["Y", "1b", 0.5, 0.5, 0.4764], ["Cu", "2c", 0.5, 0, 0.2489], ["Bi", "1a", 0, 0, 0.4032], ["Bi", "1b", 0.5, 0.5, 0.0919], ["Bi", "2c", 0.5, 0, 0.7319]], "relaxed_in": "r²SCAN+rVV10", "starting_structure": "a calculated one from the Open Quantum Materials Database"}, "values": {"plasma_frequency_eV": 5.01, "rms_fermi_velocity_1e5_m_per_s": 9.31, "resistivity_times_mean_free_path_1e-16_ohm_m2": 20.3, "lowest_plasma_frequency_eV": 2.47, "highest_plasma_frequency_eV": 5.88, "resistivity_times_mean_free_path_along_best_axis_1e-16_ohm_m2": 15.4, "resistivity_times_mean_free_path_along_worst_axis_1e-16_ohm_m2": 54.7}, "ground_state": {"method": "r²SCAN+rVV10", "program": "dft", "energy_above_hull_meV_per_atom": 48, "magnetic_order": "none"}, "notes_on_the_results": {"notes": ["The plasma frequency is 5.88 eV in the ab plane and 2.47 along c, with a root mean square of 5.01. On their own k-mesh, these sums have 0.28 states per eV and atom at the Fermi level.", "The resistivity times λ is 15.4 × 10⁻¹⁶ Ω m² in the ab plane and 54.7 along c, with a harmonic mean of 20.3."]}, "run_times": {"this_property": ["r²SCAN+rVV10 single point with band energies (8 atoms, 216 k-points, bands at 50 k-points): 25 s on 4 vCPUs (AMD EPYC).", "r²SCAN+rVV10 single point with band energies, 6 runs (8 atoms, 216 k-points): from 14 s (bands at 115 k-points) to 31 s (bands at 320 k-points) on 16 vCPUs (AMD EPYC), summing to 2.5 min.", "BoltzTraP2, band interpolation and Boltzmann transport, 4 runs (8 atoms, 5 bands): from 6 s (252 irreducible k-points) to 9 s (660 irreducible k-points) on 4 vCPUs (AMD EPYC), summing to 30 s.", "Together these used 44 vCPU-minutes."]}}